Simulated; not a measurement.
{"formula": "Pt2CuSn", "space_group": "I4/mmm", "property": "Bader charges", "method": {"name": "r²SCAN, with Bader's analysis of the density", "program": "our DFT code", "known_error": "In our tests on over 100 crystals, our DFT code's and VASP's mean charges of an element differed by 0.01 e in the median, and by about 0.3 e at most, in perchlorates, where our DFT code's match a calculation with all the electrons."}, "notes": ["A Bader charge is not an oxidation state: in a salt it's usually smaller, and in an alloy it also counts how the atoms share the space.", "Our own script averages the atoms' charges, and gives any maximum of the density on a bond between two like atoms of a non-metal or metalloid to those atoms.", "Electrons between the atoms, as in an electride, count as an atom's unless the density has a maximum there.", "The values leave out spin–orbit coupling."], "structure": {"cell": {"a": 4.03, "c": 7.637}, "sites": [["Pt", "4d", 0, 0.5, 0.25], ["Cu", "2a", 0, 0, 0], ["Sn", "2b", 0, 0, 0.5]], "relaxed_in": "r²SCAN", "starting_structure": "a calculated one from the Alexandria database"}, "values": {"mean_charges_e": {"Pt": -0.67, "Cu": 0.3, "Sn": 1.04}, "mean_basin_volumes_Å3": {"Pt": 18.4, "Cu": 11.0, "Sn": 14.2}}, "ground_state": {"method": "r²SCAN", "program": "our DFT code", "energy_above_hull_meV_per_atom": 43, "magnetic_order": "none"}, "run_times": {"this_property": ["Our DFT code, r²SCAN single point with Bader charges (4 atoms, 3,456 k-points): 22 s on 4 vCPUs (AMD EPYC)."]}}